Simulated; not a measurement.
{"formula": "Zr3TiO", "space_group": "Pm-3m", "property": "relaxed structure and formation energy", "method": {"name": "r²SCAN", "program": "dft", "known_error": "On compounds other than oxides and halides in our tests, it missed measured formation enthalpies by 0.06 eV per atom and volumes by 1.6% on average. Its competing phases and elements may have used one too. Put on one zero, their energies agreed within 0.13 meV per atom in nine of ten, but about one magnetic run in fifty ended in another state."}, "notes": ["A learned potential took the relaxation's first steps, and DFT finished it. No distortion of lower symmetry was looked for, except any that an order of spins or orbitals brings, so the crystal may be unstable against one.", "The hull is built from a list of measured and predicted phases of these elements, in the same method. Most of those were relaxed by a learned potential and then loosely by DFT, which in a few left the potential's cell as it was.", "In our tests the cohesive energies of 22 transition metals missed by 0.4 eV per atom on average, and a compound carries its elements' errors in proportion.", "The states at the Fermi level are averaged over about 0.1 eV.", "The formation energy is relative to ω-Zr (lower in r²SCAN than its usual form), ω-Ti (lower in r²SCAN than its usual form) and O₂ molecules.", "Our list of phases has no other structure of this formula, so none was compared."], "structure": {"cell": {"a": 4.476}, "sites": [["Zr", "3c", 0, 0.5, 0.5], ["Ti", "1a", 0, 0, 0], ["O", "1b", 0.5, 0.5, 0.5]], "relaxed_in": "r²SCAN", "before_relaxation": {"source": "a calculated one from the Alexandria database", "space_group": "Pm-3m", "cell": {"a": 4.497}, "sites": [["Zr", "3c", 0, 0.5, 0.5], ["Ti", "1a", 0, 0, 0], ["O", "1b", 0.5, 0.5, 0.5]]}}, "values": {"formation_energy_eV_per_atom": -1.157, "energy_above_hull_meV_per_atom": 77, "cohesive_energy_eV_per_atom": 6.08, "band_gap_eV": 0.0, "states_at_fermi_level_per_eV_per_atom": 0.8, "unenhanced_sommerfeld_coefficient_mJ_per_K2_per_mol_of_atoms": 1.88, "density_g_per_cm3": 6.25, "volume_Å3_per_atom": 17.94, "magnetic_order": "none", "dimensions_of_bonding": 3, "is_polar": false, "nearest_neighbours_Å": {"Zr–O": 2.24, "Zr–Ti": 3.17}, "neighbours": {"Zr": "2 O at 2.24 Å (180° apart), 8 Zr at 3.17 Å and 4 Ti at 3.17 Å", "Ti": "12 Zr at 3.17 Å [cuboctahedron]", "O": "6 Zr at 2.24 Å [OZr₆ octahedron]"}, "lowest_mixture_of_other_formulas": [{"formula": "Zr6O", "space_group": "P-31c", "share_of_atoms": 0.467, "formation_energy_eV_per_atom": -0.875, "structure_is_by_analogy": true}, {"formula": "ZrTi2O", "space_group": "Cmmm", "share_of_atoms": 0.4, "formation_energy_eV_per_atom": -1.557, "structure_is_from": "the Materials Project"}, {"formula": "Zr3O", "space_group": "R-3c", "share_of_atoms": 0.133, "formation_energy_eV_per_atom": -1.52, "structure_is_from": "the Materials Project"}], "energy_above_that_mixture_meV_per_atom": 77}, "notes_on_the_results": {"notes": ["No lower state came from starting with parallel or opposed spins. The first, coarse run had moments, which died in the relaxation."]}, "run_times": {"relaxation_and_ground_state": ["The learned potential PET-MAD, first guess at the structure, which DFT may not use (5 atoms): 19 s on 4 vCPUs (AMD EPYC).", "r²SCAN single point, 15 runs: from 6 s (5 atoms, 500 k-points, light settings) to 31 s (10 atoms, 250 k-points, spin-polarised, light settings) on 4 vCPUs (AMD EPYC), summing to 2.8 min.", "r²SCAN relaxation, 2 runs (5 atoms, 500 k-points, spin-polarised, 4 steps): 12 to 14 s each on 4 vCPUs (AMD EPYC).", "r²SCAN single point with band energies (5 atoms, 500 k-points, bands at 118 k-points): 10 s on 4 vCPUs (AMD EPYC).", "Together these used 15 vCPU-minutes."]}}